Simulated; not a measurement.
{"formula": "Cu6AuZn2", "space_group": "C2/m", "property": "Bader charges", "method": {"name": "r²SCAN, with Bader's analysis of the density", "program": "our DFT code", "known_error": "In our tests on over 100 crystals, our DFT code's and VASP's mean charges of an element differed by 0.01 e in the median, and by about 0.3 e at most, in perchlorates, where our DFT code's match a calculation with all the electrons."}, "notes": ["Sites are numbered by element in the order of the structure's list, and are given only where an element's atoms differ by 0.05 e or more.", "A Bader charge is not an oxidation state: in a salt it's usually smaller, and in an alloy it also counts how the atoms share the space.", "Our own script averages the atoms' charges, and gives any maximum of the density on a bond between two like atoms of a non-metal or metalloid to those atoms.", "Electrons between the atoms, as in an electride, count as an atom's unless the density has a maximum there.", "The values leave out spin–orbit coupling."], "values": {"mean_charges_e": {"Cu": 0.0, "Au": -0.7, "Zn": 0.34}, "charges_of_unlike_sites_e": {"Cu1": 0.0, "Cu2": 0.08, "Cu3": -0.06}, "mean_basin_volumes_Å3": {"Cu": 11.9, "Au": 18.7, "Zn": 11.6}}, "structure": {"cell": {"a": 8.277, "b": 3.664, "c": 7.899, "beta": 108.61}, "sites": [["Cu", "4i", 0.0024, 0, 0.3424], ["Cu", "4i", 0.3361, 0, 0.1238], ["Cu", "4i", 0.3369, 0, 0.4486], ["Au", "2a", 0, 0, 0], ["Zn", "4i", 0.324, 0, 0.7642]], "relaxed_in": "r²SCAN", "starting_structure": "a calculated one from the Alexandria database"}, "ground_state": {"method": "r²SCAN", "program": "our DFT code", "energy_above_hull_meV_per_atom": 11, "magnetic_order": "none"}, "run_times": {"this_property": ["Our DFT code, r²SCAN single point with Bader charges (9 atoms, 800 k-points): 24 s on 16 vCPUs (AMD EPYC)."]}}